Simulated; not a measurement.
{"formula": "C11H8Fe2O8S3", "space_group": "P-1", "property": "orbital make-up of the electronic states", "method": {"name": "r²SCAN+rVV10, with Löwdin's projections of the states", "program": "our DFT code", "known_error": "In our tests on 61 crystals, our DFT code and VASP agreed within 0.05 eV on a centre and 1 point on a share nine times in ten, but another choice of orbitals often changes a share by 10 to 60% of itself, and typically moves a centre by 0.1 eV, or by 0.3 for an early metal's d and 0.7 for a metal's p."}, "notes": ["Our DFT code projects the states on free atoms' orbitals, made orthogonal by Löwdin's method, and our own script averages over energy, so counts and shares are approximate.", "A shell's centre is the mean energy of the middle 80% of its filled states, over all its element's atoms, and its marks are the means around their 10% and 90% points. Its count includes its share of the bonds, so a formally empty shell has one too.", "What a shell has below the lowest energy that is counted, as in the 2s bands of N, O and F, is left out, so its count can be short.", "Energies are from the valence-band top, and states are counted down to −12 eV. A shell may have gaps between its marks, so its centre is a mean and needn't be a level. Weight in a distant band can pull a mark far out, and the centre too.", "The shares of the highest filled and the lowest empty state are means over any states that are degenerate with them. Those within 0.3 eV can differ, since a flatter band nearby can outweigh that state.", "The rest of the states lies in shells that aren't named, such as most elements' outer s, or in no orbital, as between the atoms. Most metals' empty p shells aren't projected on, so their neighbours' counts and shares take in part of that weight.", "The remaining notes are on the crystal's structure and ground state.", "In a crystal of molecules, the gap in r²SCAN+rVV10 was typically 35 to 45% narrower than by G₀W₀ in our tests."], "structure": {"cell": {"a": 7.662, "b": 7.879, "c": 14.376, "alpha": 96.22, "beta": 103.34, "gamma": 104.95}, "sites": [["Fe", "2i", 0.2142, 0.1009, 0.2616], ["Fe", "2i", 0.2589, 0.8433, 0.1481], ["H", "2i", 0.1325, 0.6377, 0.4502], ["H", "2i", 0.124, 0.2844, 0.6547], ["H", "2i", 0.1851, 0.757, 0.5717], ["H", "2i", 0.2335, 0.4109, 0.5773], ["H", "2i", 0.342, 0.2629, 0.638], ["H", "2i", 0.3237, 0.8217, 0.865], ["H", "2i", 0.3708, 0.7381, 0.5193], ["H", "2i", 0.4916, 0.2829, 0.122], ["C", "2i", 0.0285, 1.0003, 0.7614], ["C", "2i", 0.0293, 0.6919, 0.1119], ["C", "2i", 0.1782, 0.2411, 0.174], ["C", "2i", 0.2289, 0.7501, 0.5048], ["C", "2i", 0.2239, 0.9484, 0.047], ["C", "2i", 0.2447, 0.926, 0.3472], ["C", "2i", 0.2725, 0.2799, 0.3587], ["C", "2i", 0.2573, 0.3531, 0.6429], ["C", "2i", 0.2753, 0.6073, 0.7496], ["C", "2i", 0.3895, 0.7112, 0.1045], ["C", "2i", 0.4056, 0.7593, 0.8274], ["O", "2i", 0.1174, 0.4082, 0.9087], ["O", "2i", 0.1144, 0.597, 0.7098], ["O", "2i", 0.1498, 0.3335, 0.1197], ["O", "2i", 0.1857, 0.071, 0.7761], ["O", "2i", 0.2046, 0.0181, 0.9806], ["O", "2i", 0.3125, 0.3983, 0.4213], ["O", "2i", 0.3647, 0.4918, 0.725], ["O", "2i", 0.4747, 0.6303, 0.0743], ["S", "2i", 0.2216, 0.9552, 0.4616], ["S", "2i", 0.2833, 0.7448, 0.2952], ["S", "2i", 0.487, 0.0769, 0.2402]], "relaxed_in": "r²SCAN+rVV10", "starting_structure": "a measured one from the Crystallography Open Database"}, "values": {"filled_shells": {"Fe 3d": {"electrons_per_atom": 6.9, "centre_eV": -1.96, "lower_mark_eV": -6.0, "upper_mark_eV": -0.5}, "H 1s": {"electrons_per_atom": 0.6, "centre_eV": -5.68, "lower_mark_eV": -9.3, "upper_mark_eV": -2.9}, "C 2p": {"electrons_per_atom": 2.4, "centre_eV": -5.79, "lower_mark_eV": -8.1, "upper_mark_eV": -2.6}, "O 2p": {"electrons_per_atom": 4.4, "centre_eV": -5.9, "lower_mark_eV": -8.8, "upper_mark_eV": -2.0}, "S 3p": {"electrons_per_atom": 3.9, "centre_eV": -3.12, "lower_mark_eV": -6.8, "upper_mark_eV": -0.8}}, "shares_within_0.3_eV_of_the_valence_band_top_percent": {"Fe 3d": 53, "S 3p": 13, "C 2p": 11, "O 2p": 7, "the rest": 15}, "shares_within_0.3_eV_of_the_conduction_band_bottom_percent": {"C 2p": 32, "S 3p": 30, "Fe 3d": 23, "O 2p": 4, "H 1s": 1, "the rest": 9}, "shares_of_the_highest_filled_state_percent": {"Fe 3d": 52, "S 3p": 13, "C 2p": 11, "O 2p": 8, "the rest": 16}, "shares_of_the_lowest_empty_state_percent": {"C 2p": 33, "S 3p": 31, "Fe 3d": 22, "O 2p": 4, "H 1s": 1, "the rest": 9}}, "ground_state": {"method": "r²SCAN+rVV10", "program": "our DFT code", "energy_above_hull_meV_per_atom": 298, "magnetic_order": "none"}, "notes_on_the_results": {"notes": ["The remaining notes are on the crystal's structure and ground state.", "Its volume ends 10% smaller than in the measured structure from which it began. The calculation leaves out thermal and zero-point expansion."]}, "run_times": {"this_property": ["Our DFT code, r²SCAN+rVV10 single point with density of states (64 atoms, 48 k-points, 256-point k-mesh for the density of states): 7.5 min on 16 vCPUs (Intel Xeon)."]}}